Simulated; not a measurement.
{"formula": "VFeSb", "space_group": "F-43m", "property": "phonon-limited electrical resistivity", "method": {"name": "An attempt at harmonic phonons and their coupling to each spin's electrons by linear response in PBEsol, without spin–orbit coupling", "program": "dft", "known_error": "It leaves out magnons and disorder of the spins, and in our tests it gave 0.24 to 0.79 times the measured resistivities of seven magnets that are ordered at 300 K, and Fe's current a polarisation of 21%, against 77% measured in a film (arXiv:2412.20531)."}, "notes": ["It's in PBEsol since we don't run r²SCAN's linear response on magnets.", "The remaining notes are on the crystal's structure and ground state.", "r²SCAN puts the magnetic metals Cr, Fe and Co too low in energy beside many of their compounds, so one that has been made can seem unstable, most of all where that element is among its competing phases.", "r²SCAN can give a metal moments that are too large, or that the real one lacks, and can choose the wrong order.", "r²SCAN's large moments on V made several metals' volumes over 5% too large in our tests."], "caution": "Some of these results are doubtful; see the notes after them.", "structure": {"cell": {"a": 5.856}, "sites": [["V", "4a", 0, 0, 0], ["Fe", "4c", 0.25, 0.25, 0.25], ["Sb", "4b", 0.5, 0.5, 0.5]], "relaxed_in": "r²SCAN", "starting_structure": "a calculated one from the Materials Project"}, "values": {"resistivity_300K_microohm_cm": null}, "ground_state": {"method": "r²SCAN", "program": "dft", "energy_above_hull_meV_per_atom": 66, "magnetic_order": "ferrimagnetic"}, "notes_on_the_results": {"notes": ["No value is given. On its mesh of k-points, and without spin–orbit coupling, PBEsol gives it a gap, so the linear response wasn't started. The crystal may be a semiconductor, or a semimetal whose small pockets that mesh misses.", "The run wasn't on the structure given, but on the one to which it relaxes again in PBEsol.", "The remaining notes are on the crystal's structure and ground state.", "Learned potentials relaxed some other structures of this formula and put them higher, and DFT didn't calculate them, so one may still be lower."]}, "run_times": {"this_property": ["PBEsol single point, 3 runs (3 atoms): from 3 s (9×9×9 k-mesh) to 6 s (6×6×6 k-mesh, spin-polarised) on 4 vCPUs, summing to 13 s.", "PBEsol relaxation (3 atoms, 7×7×7 k-mesh, 5 steps): 5 s on 4 vCPUs (Intel Xeon).", "Together these used 72 vCPU-seconds."]}}